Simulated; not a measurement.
{"formula": "La8Co2Ir", "space_group": "C2/m", "property": "a calculation that gave no result", "of": {"calculation": "a calculation of field gradients", "settings": {"element": "Ir", "spin_orbit": false}}, "method": {"name": "a calculation of field gradients, for the crystal as relaxed in r²SCAN", "program": "dft"}, "notes": ["The remaining notes are on the crystal's structure and ground state.", "r²SCAN puts the magnetic metals Cr, Fe and Co too low in energy beside many of their compounds, so one that has been made can seem unstable, most of all where that element is among its competing phases."], "caution": "The crystal's structure or ground state is in some doubt; see the notes after the results.", "structure": {"cell": {"a": 19.387, "b": 3.936, "c": 9.101, "beta": 93.13}, "sites": [["La", "4i", 0.1052, 0, 0.552], ["La", "4i", 0.1523, 0, 0.9549], ["La", "4i", 0.2725, 0, 0.6675], ["La", "4i", 0.488, 0, 0.7861], ["Co", "4i", 0.3368, 0, 0.2806], ["Ir", "2a", 0, 0, 0]], "relaxed_in": "r²SCAN", "starting_structure": "a calculated one from the Alexandria database"}, "ground_state": {"method": "r²SCAN", "program": "dft", "energy_above_hull_meV_per_atom": 82, "magnetic_order": "antiferromagnetic", "kind_of_order_is_decided_in_this_method": false}, "notes_on_the_results": {"notes": ["The electrons settled in another state when they were calculated again.", "The remaining notes are on the crystal's structure and ground state.", "The magnetic order is undecided, since the lowest states are too close to rank with confidence. DFT often gives a metal weak moments that the real one lacks, so this one's may not be real."]}, "run_times": {"this_calculation": ["r²SCAN single point with electric field gradients, 2 runs (22 atoms, 288 k-points, spin-polarised, 800 eV cutoff): 19 to 22 min each on 32 vCPUs (AMD EPYC)."]}}